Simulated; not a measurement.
{"formula": "KY3F10", "space_group": "Fm-3m", "property": "band gap", "method": {"name": "HSE06, without phonons or spin–orbit coupling, but for the values that name the coupling", "program": "dft"}, "structure": {"cell": {"a": 11.54}, "sites": [["K", "8c", 0.25, 0.25, 0.25], ["Y", "24e", 0.2599, 0, 0], ["F", "32f", 0.3879, 0.3879, 0.3879], ["F", "48h", 0, 0.1659, 0.1659]], "relaxed_in": "r²SCAN", "starting_structure": "a measured one from the Crystallography Open Database"}, "values": {"band_gap_eV": 9.16, "gap_type": "direct", "valence_top_at": "Γ", "conduction_bottom_at": "Γ", "least_direct_gap_eV": 9.16, "band_gap_with_spin_orbit_eV": 9.15}, "ground_state": {"method": "r²SCAN", "program": "dft", "energy_above_hull_meV_per_atom": 0, "band_gap_eV": 7.64, "magnetic_order": "none"}, "notes_on_the_results": {"notes": ["The gap with spin–orbit coupling is HSE06's, less the 0.01 eV that the coupling takes from the gap in r²SCAN on this structure."], "on_the_method": {"known_error": "In our tests on 19 halides to which it gave over 6 eV, HSE06 was 2 eV narrower than the measured gap on average."}}, "run_times": {"this_property": ["HSE06 single point with band energies (28 atoms, 16 k-points, bands at 2 k-points): 25 s on 16 vCPUs (AMD EPYC).", "r²SCAN+SOC single point with band energies (28 atoms, 3×3×3 k-mesh, with a search for the band edges over many further k-points): 13 s on 16 vCPUs (AMD EPYC).", "Together these used 10 vCPU-minutes.", "Of these, the runs added for a study of the band edges with spin–orbit coupling (methods run: r²SCAN+SOC) used 3.5 vCPU-minutes.", "A calculation may also rest on runs that weren't added for it."]}}